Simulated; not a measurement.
{"formula": "HfZrFe4", "space_group": "F-43m", "property": "magnetocrystalline anisotropy and orbital moments", "method": {"name": "r²SCAN with spin–orbit coupling, by second variation with a local stand-in for r²SCAN's exchange–correlation kernel in the spins' response", "program": "dft", "known_error": "We haven't tested its orbital moments against measurements."}, "notes": ["Orbital moments are means over a site's atoms, within atomic spheres, in second variation, and positive where parallel to the atom's spin.", "The finest k-mesh has 432 points, with 60 empty bands and a smearing of 0.1 eV.", "The remaining notes are on the crystal's structure and ground state.", "r²SCAN puts the magnetic metals Cr, Fe and Co too low in energy beside many of their compounds, so one that has been made can seem unstable, most of all where that element is among its competing phases.", "r²SCAN can give a metal moments that are too large, or that the real one lacks, and can choose the wrong order."], "values": {"anisotropy_constant_MJ_per_m3": null, "spin_magnetisation_T": 0.96, "orbital_moments_μB": {"spins along a": {"Hf": -0.03, "Zr": -0.02, "Fe": 0.042}}}, "structure": {"cell": {"a": 7.065}, "sites": [["Hf", "4a", 0, 0, 0], ["Zr", "4c", 0.25, 0.25, 0.25], ["Fe", "16e", 0.6252, 0.6252, 0.6252]], "relaxed_in": "r²SCAN", "starting_structure": "a calculated one from the Materials Project"}, "ground_state": {"method": "r²SCAN", "program": "dft", "energy_above_hull_meV_per_atom": 3, "magnetic_order": "ferrimagnetic"}, "notes_on_the_results": {"notes": ["Spin–orbit coupling is added to the collinear state by second variation. In r²SCAN the spin moments within atomic spheres are Hf −0.60, Zr −0.69, Fe 2.49 μB.", "The crystal and its order are cubic, so to second order in the coupling no direction is favoured. The fourth-order constant that is left isn't calculated. In a metal it is usually some hundredths of a MJ/m³, but can be much more where an atom has a large orbital moment."]}, "run_times": {"this_property": ["r²SCAN single point with force-theorem magnetic anisotropy (6 atoms, 432 k-points, spin-polarised): 42 s on 4 vCPUs (AMD EPYC)."]}}